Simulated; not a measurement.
{"material": "ScZn₁₂ on 6H-SiC(000-1)", "family": "contacts to silicon carbide", "design": {"semiconductor": "6H-SiC", "face": "(000-1)", "contact": "ScZn12"}, "name": "ScZn₁₂ on 6H-SiC(000-1)", "semiconductor": "6H-SiC", "semiconductor_face": "(000-1)", "contact": "ScZn12", "contact_structure": "relaxed from COD 1527690", "contact_space_group": "I4/mmm", "spin": "none, so any magnetic order is left out", "terminating_element": null, "segregated_element": null, "method": "Periodic cells of alternating semiconductor and contact, each with two interfaces and its own orientation of the contact, which takes the strain. The learned potential PET-MAD chose each cell's endings and arrangement. Our DFT code then relaxed all but the semiconductor's middle in r²SCAN (PAW, 480 eV). A barrier joins r²SCAN's Fermi level to the bulk's HSE06 band edges through the electrostatic potential in that middle, with spin–orbit coupling in the valence edge. It is the named face's, and the interface energy is the mean of that face's and the opposite one's. The interface energy is against the bulk semiconductor and the strained contact, whose strain energy is the learned potential's, at the chemical potentials given, which are in the middle of any range that is left free, and against the pure element for any added atoms. That with no reservoir has each cell at the potentials that favour it least, of those that the two crystals allow. A relaxation has settled once its forces are under 0.12 eV/Å and the next step promises under 0.03 eV, or once they are under 0.35 eV/Å and two steps have gained under 0.03 eV.", "check_against_measurements": {"summary": "This method failed its comparison with measurements on such contacts. Against 8 published barriers of cleanly laid or reacted contacts on bare 6H-SiC, it was 0.39 eV off (root mean square), and 0.18 eV too high on average. Seven more, on oxygen-covered 3C-SiC, were 0.71 eV too low. Over all 15, the difference between two contacts was 0.51 eV off, which is worse than the 0.41 eV of predicting none, and had the right sign in only 12 of 23 pairs that differ by 0.2 eV or more. Most compounds, and interface energies, are unchecked. The calculated gaps are 0.11 to 0.14 eV under the measured ones in Hara's thesis (Kyoto University). So these values are this method's, and aren't known to be a real contact's.", "properties": {}}, "notes": ["on this polar face the barrier is rough, as the potential's slope in the semiconductor's middle is followed in a straight line to the face", "every interface is clean and at 0 K; the search lets the outer 3 to 4 Å of each crystal mix, which for a reactive metal can take up most or all of the contact, as that may be only 11 Å thick", "the search is short and can miss the lowest arrangement, and the barriers have no image lowering or band bending", "the k-mesh is shifted to leave out the zone's centre, so states at a band's very edge aren't sampled; a negative barrier means that the Fermi level lies in the band, and its size is rough", "VASP supplied the band edges' small steps from the k-mesh to the true extrema, and the spin–orbit shift", "the search could add or remove outer atoms, so the element that meets the contact needn't be the one that usually ends this face"], "caution": "Some of these results are doubtful; see the notes after them.", "electron_barrier_eV": 2.37, "hole_barrier_eV": 0.54, "hse06_band_gap_eV": 2.91, "interface_energy_J_per_m2": 1.78, "interface_energy_with_no_reservoir_J_per_m2": 1.93, "values_are": "means over the cells", "cells_without_a_result": 0, "barrier_standard_error_eV": 0.27, "barrier_standard_error_is": "from these cells' scatter", "chemical_potentials_against_the_elements_eV": {"Si": -0.36, "C": -0.36, "Sc": -1.1, "Zn": -0.09}, "cells": [{"contact_face": "(110)", "contact_strains_percent": [4.7, 0.5], "area_angstrom2": 65.6, "formula": "C72Sc6Si72Zn54", "electron_barrier_eV": 2.1, "hole_barrier_eV": 0.81, "interface_energy_J_per_m2": 1.78, "rough_electron_barrier_at_the_opposite_face_eV": 1.3, "k_mesh": [6, 2, 1], "largest_force_eV_per_angstrom": 0.098, "relaxation_settled": true, "thickest_mixed_layer_angstrom": 0.0, "contact_atoms": 60, "contact_atoms_over_3.6_angstrom_from_the_semiconductors": 42, "structure_from_the_learned_potential": {"lattice_angstrom": [[4.615, 2.664, 0.0], [-6.153, 10.658, 0.0], [-1.38, -0.804, 37.263]], "species": ["Zn", "Zn", "Zn", "Zn", "Sc", "Sc", "Zn", "Zn", "Zn", "Zn", "Zn", "Zn", "Si", "Si", "Si", "Si", "Si", "Si", "Si", "Si", "C", "C", "C", "C", "C", "C", "C", "C", "Si", "Si", "Si", "Si", "Si", "Si", "Si", "Si", "C", "C", "C", "C", "C", "C", "C", "C", "Si", "Si", "Si", "Si", "Si", "Si", "Si", "Si", "C", "C", "C", "C", "C", "C", "C", "C", "Si", "Si", "Si", "Si", "Si", "Si", "Si", "Si", "C", "C", "C", "C", "C", "C", "C", "C", "Si", "Si", "Si", "Si", "Si", "Si", "Si", "Si", "C", "C", "C", "C", "C", "C", "C", "C", "Si", "Si", "Si", "Si", "Si", "Si", "Si", "Si", "C", "C", "C", "C", "C", "C", "C", "C", "Si", "Si", "Si", "Si", "Si", "Si", "Si", "Si", "C", "C", "C", "C", "C", "C", "C", "C", "Si", "Si", "Si", "Si", "Si", "Si", "Si", "Si", "C", "C", "C", "C", "C", "C", "C", "C", "Si", "Si", "Si", "Si", "Si", "Si", "Si", "Si", "C", "C", "C", "C", "C", "C", "C", "C", "Sc", "Sc", "Zn", "Zn", "Zn", "Zn", "Zn", "Zn", "Zn", "Zn", "Zn", "Zn", "Zn", "Zn", "Zn", "Zn", "Zn", "Zn", "Zn", "Zn", "Zn", "Zn", "Zn", "Zn", "Zn", "Zn", "Sc", "Sc", "Zn", "Zn", "Zn", "Zn", "Zn", "Zn", "Zn", "Zn", "Zn", "Zn", "Zn", "Zn", "Zn", "Zn", "Zn", "Zn", "Zn", "Zn", "Zn", "Zn"], "cartesian_positions_angstrom": [[-1.544, 7.057, -14.414], [-0.82, 11.127, -14.415], [3.775, 2.909, -14.327], [-0.211, 4.486, -14.328], [-4.085, 11.158, -13.024], [1.464, 6.87, -13.022], [1.789, 3.9, -12.879], [-0.346, 2.271, -12.878], [-3.491, 7.437, -12.827], [-1.467, 9.257, -12.83], [-1.582, 12.148, -12.314], [-1.046, 5.88, -12.314], [1.558, 4.429, -10.461], [-0.001, 1.802, -10.463], [-1.553, 9.739, -10.395], [-3.112, 7.112, -10.396], [-1.544, 4.472, -10.377], [-3.054, 12.415, -10.377], [-4.632, 9.767, -10.38], [-0.012, 7.096, -10.379], [1.546, 6.207, -9.796], [1.532, 0.904, -9.796], [0.007, 3.575, -9.794], [3.097, 3.551, -9.795], [-3.098, 8.881, -9.746], [-0.013, 8.869, -9.745], [-1.53, 11.512, -9.715], [-1.565, 6.245, -9.715], [0.005, 3.56, -7.894], [3.085, 3.556, -7.895], [1.542, 6.217, -7.883], [1.538, 0.895, -7.883], [-3.082, 8.882, -7.858], [-0.005, 8.879, -7.857], [-1.535, 11.536, -7.843], [-1.547, 6.228, -7.843], [-1.533, 2.666, -7.27], [1.541, 2.672, -7.27], [0.003, 5.332, -7.259], [-6.15, 10.662, -7.259], [1.535, 7.987, -7.246], [-3.086, 10.661, -7.247], [-1.544, 8.001, -7.233], [0.003, 10.652, -7.234], [-4.613, 7.992, -5.342], [-3.08, 10.66, -5.348], [-3.077, 5.325, -5.348], [-1.539, 7.996, -5.342], [-1.535, 2.665, -5.362], [0.004, 5.328, -5.356], [0.002, 0.004, -5.356], [1.54, 2.668, -5.362], [-1.539, 11.548, -4.722], [1.537, 0.893, -4.724], [0.002, 8.88, -4.716], [-3.077, 8.884, -4.716], [1.541, 6.214, -4.724], [-1.537, 6.215, -4.722], [3.077, 3.554, -4.728], [0.001, 3.552, -4.728], [-1.538, 11.546, -2.831], [1.538, 0.888, -2.831], [0.0, 8.882, -2.831], [-3.077, 8.882, -2.831], [1.538, 6.217, -2.831], [-1.538, 6.217, -2.831], [3.077, 3.553, -2.831], [0.0, 3.553, -2.831], [-3.077, 12.434, -2.204], [0.0, 1.776, -2.204], [-1.538, 9.77, -2.204], [-4.615, 9.77, -2.204], [0.0, 7.105, -2.204], [-3.077, 7.105, -2.204], [1.538, 4.441, -2.204], [-1.538, 4.441, -2.204], [-3.077, 12.434, -0.317], [0.0, 1.776, -0.317], [-1.538, 9.77, -0.317], [-4.615, 9.77, -0.317], [0.0, 7.105, -0.317], [-3.077, 7.105, -0.317], [1.538, 4.441, -0.317], [-1.538, 4.441, -0.317], [-4.615, 7.993, 0.307], [-3.077, 10.658, 0.307], [-3.077, 5.329, 0.307], [-1.538, 7.993, 0.307], [-1.538, 2.664, 0.307], [0.0, 5.329, 0.307], [0.0, 0.0, 0.307], [1.538, 2.664, 0.307], [-4.615, 7.993, 2.2], [-3.077, 10.658, 2.2], [-3.077, 5.329, 2.2], [-1.538, 7.993, 2.2], [-1.538, 2.664, 2.2], [0.0, 5.329, 2.2], [0.0, 0.0, 2.2], [1.538, 2.664, 2.2], [-3.077, 12.434, 2.831], [0.0, 1.776, 2.831], [-1.538, 9.77, 2.831], [-4.615, 9.77, 2.831], [0.0, 7.105, 2.831], [-3.077, 7.105, 2.831], [1.538, 4.441, 2.831], [-1.538, 4.441, 2.831], [-3.075, 12.43, 4.724], [0.003, 1.772, 4.723], [-1.538, 9.765, 4.73], [-4.614, 9.765, 4.728], [-0.003, 7.105, 4.728], [-3.079, 7.105, 4.73], [1.538, 4.443, 4.723], [-1.539, 4.441, 4.724], [-1.538, 11.539, 5.35], [1.544, 0.882, 5.345], [0.001, 8.879, 5.358], [-3.077, 8.88, 5.358], [1.537, 6.222, 5.344], [-1.543, 6.216, 5.35], [3.075, 3.552, 5.337], [0.001, 3.548, 5.337], [3.063, 3.557, 7.231], [-0.0, 3.533, 7.232], [-4.602, 11.538, 7.245], [1.54, 6.228, 7.245], [-1.546, 6.215, 7.252], [-1.541, 11.534, 7.252], [0.005, 8.877, 7.264], [-3.075, 8.884, 7.265], [0.001, 5.318, 7.816], [-0.005, 0.001, 7.816], [1.54, 2.649, 7.844], [3.066, 5.333, 7.844], [-1.537, 7.99, 7.868], [-4.614, 7.99, 7.868], [-3.071, 10.654, 7.895], [-3.075, 5.331, 7.895], [4.586, 2.692, 9.7], [0.012, 5.283, 9.701], [-1.536, 7.98, 9.783], [-4.621, 7.996, 9.783], [1.539, 2.616, 9.772], [3.039, 5.346, 9.772], [-3.03, 5.338, 9.858], [-3.043, 10.688, 9.859], [0.003, 3.521, 10.306], [3.054, 3.563, 10.308], [-3.086, 8.88, 10.399], [-0.002, 8.867, 10.401], [-1.504, 11.6, 10.402], [-1.47, 6.213, 10.402], [1.501, 6.209, 10.399], [-4.638, 11.511, 10.401], [0.042, 6.542, 12.067], [-5.09, 10.082, 12.071], [0.315, 3.13, 12.246], [2.867, 4.037, 12.247], [-0.305, 9.432, 12.342], [-2.754, 8.343, 12.344], [-2.818, 6.084, 13.534], [2.33, 1.992, 13.529], [-2.293, 10.494, 13.543], [-1.719, 3.677, 13.539], [-0.189, 1.491, 14.287], [1.192, 4.41, 14.286], [-1.175, 8.057, 14.384], [-4.376, 8.274, 14.385], [-1.92, 12.303, 15.252], [1.174, 6.976, 15.258], [-4.139, 10.854, 15.264], [-1.077, 5.508, 15.258], [-1.86, 9.748, 16.163], [-1.235, 2.981, 16.129], [1.966, 2.768, 16.129], [-3.25, 6.838, 16.163], [0.741, 5.097, 16.941], [-4.693, 9.098, 16.979], [-0.618, 7.371, 16.983], [0.17, 0.754, 16.946], [-2.246, 4.913, 18.263], [-3.02, 11.583, 18.263], [-2.623, 8.293, 18.275], [2.73, 4.196, 18.259], [0.383, 2.929, 18.261], [-0.282, 9.567, 18.276], [0.716, 5.114, 19.538], [-4.672, 9.095, 19.566], [-0.614, 7.393, 19.57], [0.17, 0.729, 19.542], [-3.314, 6.827, 20.382], [1.997, 2.774, 20.373], [-1.217, 2.999, 20.376], [-1.9, 9.695, 20.383], [-1.07, 5.553, 21.27], [-1.876, 12.277, 21.27], [1.21, 6.932, 21.257], [-4.16, 10.902, 21.257], [-4.29, 8.385, 22.244], [1.25, 4.407, 22.204], [-0.169, 1.539, 22.206], [-1.028, 8.077, 22.246]]}, "structure_relaxed_in_r2scan": {"lattice_angstrom": [[4.615, 2.664, 0.0], [-6.153, 10.658, 0.0], [-1.389, -0.806, 37.351]], "species": ["Zn", "Zn", "Zn", "Zn", "Sc", "Sc", "Zn", "Zn", "Zn", "Zn", "Zn", "Zn", "Si", "Si", "Si", "Si", "Si", "Si", "Si", "Si", "C", "C", "C", "C", "C", "C", "C", "C", "Si", "Si", "Si", "Si", "Si", "Si", "Si", "Si", "C", "C", "C", "C", "C", "C", "C", "C", "Si", "Si", "Si", "Si", "Si", "Si", "Si", "Si", "C", "C", "C", "C", "C", "C", "C", "C", "Si", "Si", "Si", "Si", "Si", "Si", "Si", "Si", "C", "C", "C", "C", "C", "C", "C", "C", "Si", "Si", "Si", "Si", "Si", "Si", "Si", "Si", "C", "C", "C", "C", "C", "C", "C", "C", "Si", "Si", "Si", "Si", "Si", "Si", "Si", "Si", "C", "C", "C", "C", "C", "C", "C", "C", "Si", "Si", "Si", "Si", "Si", "Si", "Si", "Si", "C", "C", "C", "C", "C", "C", "C", "C", "Si", "Si", "Si", "Si", "Si", "Si", "Si", "Si", "C", "C", "C", "C", "C", "C", "C", "C", "Si", "Si", "Si", "Si", "Si", "Si", "Si", "Si", "C", "C", "C", "C", "C", "C", "C", "C", "Sc", "Sc", "Zn", "Zn", "Zn", "Zn", "Zn", "Zn", "Zn", "Zn", "Zn", "Zn", "Zn", "Zn", "Zn", "Zn", "Zn", "Zn", "Zn", "Zn", "Zn", "Zn", "Zn", "Zn", "Zn", "Zn", "Sc", "Sc", "Zn", "Zn", "Zn", "Zn", "Zn", "Zn", "Zn", "Zn", "Zn", "Zn", "Zn", "Zn", "Zn", "Zn", "Zn", "Zn", "Zn", "Zn", "Zn", "Zn"], "cartesian_positions_angstrom": [[-1.518, 7.066, -14.444], [-0.796, 11.143, -14.445], [3.778, 2.947, -14.366], [-0.176, 4.466, -14.367], [-4.062, 11.152, -13.047], [1.473, 6.898, -13.048], [1.8, 3.932, -12.879], [-0.311, 2.26, -12.879], [-3.417, 7.391, -12.818], [-1.467, 9.339, -12.818], [-1.574, 12.16, -12.341], [-1.024, 5.882, -12.342], [1.559, 4.429, -10.458], [-0.002, 1.802, -10.457], [-1.559, 9.727, -10.393], [-3.125, 7.111, -10.393], [-1.559, 4.484, -10.392], [-3.051, 12.397, -10.392], [-4.649, 9.776, -10.388], [-0.013, 7.075, -10.388], [1.546, 6.2, -9.783], [1.525, 0.905, -9.783], [-0.004, 3.578, -9.803], [3.096, 3.539, -9.803], [-3.112, 8.884, -9.75], [-0.016, 8.851, -9.751], [-1.535, 11.503, -9.706], [-1.576, 6.244, -9.706], [0.002, 3.564, -7.896], [3.086, 3.55, -7.896], [1.544, 6.212, -7.875], [1.535, 0.896, -7.875], [-3.092, 8.883, -7.858], [-0.007, 8.869, -7.858], [-1.535, 11.528, -7.838], [-1.553, 6.23, -7.838], [-1.53, 2.662, -7.267], [1.54, 2.674, -7.267], [-0.001, 5.333, -7.255], [-6.151, 10.656, -7.255], [1.533, 7.983, -7.24], [-3.089, 10.66, -7.24], [-1.55, 8.002, -7.229], [0.001, 10.644, -7.229], [-4.615, 7.988, -5.34], [-3.084, 10.659, -5.345], [-3.08, 5.323, -5.345], [-1.544, 7.997, -5.34], [-1.536, 2.663, -5.36], [0.001, 5.328, -5.353], [-0.001, 0.002, -5.353], [1.538, 2.669, -5.36], [-1.54, 11.546, -4.724], [1.535, 0.893, -4.725], [-0.0, 8.878, -4.716], [-3.081, 8.884, -4.716], [1.54, 6.212, -4.725], [-1.54, 6.216, -4.724], [3.076, 3.553, -4.729], [-0.001, 3.553, -4.729], [-1.538, 11.546, -2.831], [1.538, 0.888, -2.831], [0.0, 8.882, -2.831], [-3.077, 8.882, -2.831], [1.538, 6.217, -2.831], [-1.538, 6.217, -2.831], [3.077, 3.553, -2.831], [0.0, 3.553, -2.831], [-3.077, 12.434, -2.204], [0.0, 1.776, -2.204], [-1.538, 9.77, -2.204], [-4.615, 9.77, -2.204], [0.0, 7.105, -2.204], [-3.077, 7.105, -2.204], [1.538, 4.441, -2.204], [-1.538, 4.441, -2.204], [-3.077, 12.434, -0.317], [0.0, 1.776, -0.317], [-1.538, 9.77, -0.317], [-4.615, 9.77, -0.317], [0.0, 7.105, -0.317], [-3.077, 7.105, -0.317], [1.538, 4.441, -0.317], [-1.538, 4.441, -0.317], [-4.615, 7.993, 0.307], [-3.077, 10.658, 0.307], [-3.077, 5.329, 0.307], [-1.538, 7.993, 0.307], [-1.538, 2.664, 0.307], [0.0, 5.329, 0.307], [0.0, 0.0, 0.307], [1.538, 2.664, 0.307], [-4.615, 7.993, 2.2], [-3.077, 10.658, 2.2], [-3.077, 5.329, 2.2], [-1.538, 7.993, 2.2], [-1.538, 2.664, 2.2], [0.0, 5.329, 2.2], [0.0, 0.0, 2.2], [1.538, 2.664, 2.2], [-3.077, 12.434, 2.831], [0.0, 1.776, 2.831], [-1.538, 9.77, 2.831], [-4.615, 9.77, 2.831], [0.0, 7.105, 2.831], [-3.077, 7.105, 2.831], [1.538, 4.441, 2.831], [-1.538, 4.441, 2.831], [-3.076, 12.432, 4.719], [0.002, 1.774, 4.718], [-1.54, 9.766, 4.725], [-4.616, 9.766, 4.723], [-0.003, 7.105, 4.722], [-3.08, 7.105, 4.726], [1.538, 4.443, 4.718], [-1.54, 4.441, 4.719], [-1.54, 11.541, 5.348], [1.542, 0.882, 5.34], [-0.001, 8.878, 5.355], [-3.079, 8.881, 5.355], [1.536, 6.222, 5.34], [-1.543, 6.216, 5.348], [3.077, 3.552, 5.334], [0.001, 3.552, 5.334], [3.066, 3.556, 7.219], [-0.001, 3.539, 7.219], [-4.604, 11.541, 7.23], [1.541, 6.226, 7.23], [-1.547, 6.217, 7.241], [-1.541, 11.537, 7.241], [0.002, 8.877, 7.252], [-3.078, 8.884, 7.252], [0.001, 5.327, 7.819], [-0.0, 0.0, 7.819], [1.54, 2.652, 7.835], [3.069, 5.334, 7.835], [-1.542, 7.993, 7.866], [-4.616, 7.988, 7.866], [-3.073, 10.656, 7.889], [-3.076, 5.329, 7.888], [4.571, 2.698, 9.695], [0.009, 5.271, 9.696], [-1.55, 7.982, 9.765], [-4.629, 7.986, 9.765], [1.535, 2.634, 9.74], [3.051, 5.338, 9.739], [-3.035, 5.332, 9.823], [-3.052, 10.69, 9.824], [-0.002, 3.522, 10.297], [3.051, 3.563, 10.298], [-3.106, 8.886, 10.402], [-0.009, 8.85, 10.403], [-1.518, 11.587, 10.399], [-1.491, 6.211, 10.399], [1.516, 6.198, 10.39], [-4.64, 11.533, 10.391], [0.05, 6.629, 11.972], [-5.01, 10.053, 11.977], [0.325, 3.062, 12.211], [2.816, 4.077, 12.212], [-0.294, 9.487, 12.317], [-2.702, 8.326, 12.318], [-2.843, 6.144, 13.593], [2.317, 2.029, 13.556], [-2.255, 10.452, 13.594], [-1.695, 3.652, 13.558], [-0.209, 1.465, 14.251], [1.164, 4.413, 14.25], [-1.118, 8.087, 14.369], [-4.323, 8.309, 14.37], [-1.922, 12.305, 15.247], [1.182, 6.975, 15.252], [-4.136, 10.859, 15.255], [-1.074, 5.505, 15.247], [-1.84, 9.758, 16.179], [-1.231, 2.977, 16.14], [1.962, 2.772, 16.14], [-3.236, 6.849, 16.179], [0.741, 5.091, 16.933], [-4.683, 9.103, 16.979], [-0.609, 7.379, 16.979], [0.165, 0.759, 16.935], [-2.249, 4.916, 18.258], [-3.019, 11.58, 18.258], [-2.607, 8.299, 18.291], [2.722, 4.195, 18.276], [0.379, 2.924, 18.276], [-0.269, 9.578, 18.291], [0.704, 5.116, 19.556], [-4.647, 9.1, 19.604], [-0.595, 7.412, 19.605], [0.167, 0.716, 19.557], [-3.324, 6.82, 20.423], [1.991, 2.781, 20.404], [-1.211, 2.996, 20.404], [-1.909, 9.696, 20.424], [-1.072, 5.568, 21.3], [-1.868, 12.271, 21.298], [1.227, 6.923, 21.289], [-4.159, 10.921, 21.289], [-4.267, 8.397, 22.334], [1.21, 4.397, 22.256], [-0.202, 1.51, 22.256], [-1.012, 8.092, 22.335]]}}, {"contact_face": "(100)", "contact_strains_percent": [6.6, 4.7], "area_angstrom2": 49.2, "formula": "C54Sc3Si54Zn43", "electron_barrier_eV": 2.64, "hole_barrier_eV": 0.27, "interface_energy_J_per_m2": 1.78, "rough_electron_barrier_at_the_opposite_face_eV": 1.57, "k_mesh": [6, 4, 1], "largest_force_eV_per_angstrom": 0.086, "relaxation_settled": true, "thickest_mixed_layer_angstrom": 0.0, "contact_atoms": 46, "contact_atoms_over_3.6_angstrom_from_the_semiconductors": 34, "structure_from_the_learned_potential": {"lattice_angstrom": [[4.615, 2.664, 0.0], [-4.615, 7.993, 0.0], [0.066, 4.974, 37.941]], "species": ["Sc", "Zn", "Zn", "Zn", "Zn", "Zn", "Zn", "Zn", "Zn", "Zn", "Zn", "Zn", "Si", "Si", "Si", "Si", "Si", "Si", "C", "C", "C", "C", "C", "C", "Si", "Si", "Si", "Si", "Si", "Si", "C", "C", "C", "C", "C", "C", "Si", "Si", "Si", "Si", "Si", "Si", "C", "C", "C", "C", "C", "C", "Si", "Si", "Si", "Si", "Si", "Si", "C", "C", "C", "C", "C", "C", "Si", "Si", "Si", "Si", "Si", "Si", "C", "C", "C", "C", "C", "C", "Si", "Si", "Si", "Si", "Si", "Si", "C", "C", "C", "C", "C", "C", "Si", "Si", "Si", "Si", "Si", "Si", "C", "C", "C", "C", "C", "C", "Si", "Si", "Si", "Si", "Si", "Si", "C", "C", "C", "C", "C", "C", "Si", "Si", "Si", "Si", "Si", "Si", "C", "C", "C", "C", "C", "C", "Zn", "Zn", "Zn", "Zn", "Zn", "Zn", "Zn", "Zn", "Zn", "Zn", "Zn", "Zn", "Sc", "Zn", "Zn", "Zn", "Zn", "Zn", "Zn", "Zn", "Zn", "Zn", "Zn", "Sc", "Zn", "Zn", "Zn", "Zn", "Zn", "Zn", "Zn", "Zn", "Zn", "Zn"], "cartesian_positions_angstrom": [[-1.622, 8.122, -15.248], [0.014, 5.611, -14.818], [-3.177, 5.399, -14.811], [0.208, 2.903, -14.762], [2.654, 3.668, -14.607], [-4.429, 7.773, -14.707], [-0.03, 7.282, -12.837], [-1.624, 4.7, -12.875], [-1.519, 9.693, -12.828], [-2.831, 7.217, -12.808], [1.101, 4.346, -12.744], [0.046, 1.443, -12.741], [0.005, 7.116, -10.414], [3.073, 1.785, -10.398], [-1.534, 4.442, -10.409], [-3.074, 7.104, -10.4], [1.529, 4.444, -10.39], [0.006, 1.766, -10.37], [-1.529, 6.217, -9.762], [1.541, 6.226, -9.769], [-0.0, 8.889, -9.755], [3.067, 3.559, -9.752], [-0.008, 3.548, -9.755], [-3.07, 8.879, -9.74], [-1.535, 6.218, -7.877], [-0.0, 8.885, -7.875], [1.541, 6.222, -7.879], [3.074, 3.555, -7.868], [-0.003, 3.554, -7.868], [-3.074, 8.881, -7.864], [-3.075, 5.332, -7.251], [4.613, 2.667, -7.246], [0.004, 5.331, -7.25], [-1.535, 7.992, -7.246], [3.075, 5.332, -7.245], [1.536, 2.666, -7.244], [-3.075, 5.331, -5.355], [-1.536, 7.994, -5.352], [-1.538, 2.666, -5.351], [0.002, 5.331, -5.353], [0.0, 0.001, -5.352], [1.539, 2.666, -5.351], [0.001, 8.882, -4.719], [1.539, 0.889, -4.719], [1.539, 6.219, -4.72], [-1.538, 6.217, -4.72], [3.077, 3.554, -4.718], [0.0, 3.554, -4.719], [0.0, 8.882, -2.831], [1.538, 0.888, -2.831], [1.538, 6.217, -2.831], [-1.538, 6.217, -2.831], [3.077, 3.553, -2.831], [0.0, 3.553, -2.831], [-1.538, 9.77, -2.204], [0.0, 1.776, -2.204], [0.0, 7.105, -2.204], [-3.077, 7.105, -2.204], [1.538, 4.441, -2.204], [-1.538, 4.441, -2.204], [-1.538, 9.77, -0.317], [0.0, 1.776, -0.317], [0.0, 7.105, -0.317], [-3.077, 7.105, -0.317], [1.538, 4.441, -0.317], [-1.538, 4.441, -0.317], [-3.077, 5.329, 0.307], [-1.538, 7.993, 0.307], [-1.538, 2.664, 0.307], [0.0, 5.329, 0.307], [0.0, 0.0, 0.307], [1.538, 2.664, 0.307], [-3.077, 5.329, 2.2], [-1.538, 7.993, 2.2], [-1.538, 2.664, 2.2], [0.0, 5.329, 2.2], [0.0, 0.0, 2.2], [1.538, 2.664, 2.2], [-1.538, 9.77, 2.831], [0.0, 1.776, 2.831], [0.0, 7.105, 2.831], [-3.077, 7.105, 2.831], [1.538, 4.441, 2.831], [-1.538, 4.441, 2.831], [-1.538, 9.766, 4.728], [0.001, 1.773, 4.728], [-0.001, 7.102, 4.728], [-3.076, 7.104, 4.729], [1.537, 4.438, 4.727], [-1.538, 4.439, 4.728], [0.001, 8.879, 5.348], [1.539, 0.886, 5.351], [1.538, 6.215, 5.345], [-1.539, 6.215, 5.35], [3.076, 3.55, 5.344], [-0.001, 3.549, 5.347], [3.075, 3.547, 7.249], [1.536, 6.212, 7.249], [0.002, 8.878, 7.253], [-0.003, 3.548, 7.252], [1.539, 0.886, 7.257], [-1.536, 6.212, 7.258], [-1.534, 7.992, 7.864], [3.072, 5.322, 7.854], [-0.002, -0.003, 7.861], [-3.075, 5.321, 7.861], [1.536, 2.664, 7.858], [0.002, 5.321, 7.863], [-1.526, 7.998, 9.787], [3.064, 5.317, 9.77], [1.541, 7.979, 9.782], [4.609, 2.664, 9.783], [1.532, 2.669, 9.78], [0.007, 5.317, 9.789], [-3.076, 8.883, 10.334], [-1.534, 6.214, 10.332], [0.019, 8.886, 10.361], [-0.014, 3.54, 10.362], [3.071, 3.541, 10.369], [1.534, 6.21, 10.379], [1.553, 1.007, 12.284], [-1.422, 6.209, 12.282], [-0.395, 3.288, 12.305], [0.289, 9.001, 12.326], [2.942, 3.605, 12.384], [1.551, 6.089, 12.408], [-0.112, 7.297, 14.155], [-1.336, 9.528, 14.164], [1.147, 2.681, 14.293], [-0.029, 4.864, 14.307], [-3.759, 8.043, 14.425], [-2.465, 5.658, 14.442], [2.936, 5.135, 14.789], [-1.702, 7.776, 16.076], [0.682, 3.825, 16.569], [0.619, 1.242, 16.714], [-1.581, 5.05, 16.763], [0.675, 6.488, 16.544], [2.988, 2.503, 16.558], [0.703, 9.15, 16.807], [2.861, 5.098, 17.555], [0.07, 5.131, 18.803], [1.542, 2.657, 18.773], [-1.607, 7.807, 18.882], [1.507, 7.58, 18.812], [4.388, 2.614, 18.781], [3.0, 5.126, 19.956], [0.739, 9.105, 20.777], [0.738, 6.415, 21.035], [3.048, 2.477, 20.985], [0.697, 1.169, 20.851], [-1.566, 5.059, 20.91], [0.731, 3.768, 20.98], [-1.81, 7.953, 21.767]]}, "structure_relaxed_in_r2scan": {"lattice_angstrom": [[4.615, 2.664, 0.0], [-4.615, 7.993, 0.0], [0.059, 5.004, 38.03]], "species": ["Sc", "Zn", "Zn", "Zn", "Zn", "Zn", "Zn", "Zn", "Zn", "Zn", "Zn", "Zn", "Si", "Si", "Si", "Si", "Si", "Si", "C", "C", "C", "C", "C", "C", "Si", "Si", "Si", "Si", "Si", "Si", "C", "C", "C", "C", "C", "C", "Si", "Si", "Si", "Si", "Si", "Si", "C", "C", "C", "C", "C", "C", "Si", "Si", "Si", "Si", "Si", "Si", "C", "C", "C", "C", "C", "C", "Si", "Si", "Si", "Si", "Si", "Si", "C", "C", "C", "C", "C", "C", "Si", "Si", "Si", "Si", "Si", "Si", "C", "C", "C", "C", "C", "C", "Si", "Si", "Si", "Si", "Si", "Si", "C", "C", "C", "C", "C", "C", "Si", "Si", "Si", "Si", "Si", "Si", "C", "C", "C", "C", "C", "C", "Si", "Si", "Si", "Si", "Si", "Si", "C", "C", "C", "C", "C", "C", "Zn", "Zn", "Zn", "Zn", "Zn", "Zn", "Zn", "Zn", "Zn", "Zn", "Zn", "Zn", "Sc", "Zn", "Zn", "Zn", "Zn", "Zn", "Zn", "Zn", "Zn", "Zn", "Zn", "Sc", "Zn", "Zn", "Zn", "Zn", "Zn", "Zn", "Zn", "Zn", "Zn", "Zn"], "cartesian_positions_angstrom": [[-1.618, 8.099, -15.261], [-0.005, 5.572, -14.825], [-3.17, 5.405, -14.819], [0.247, 2.841, -14.789], [2.642, 3.716, -14.552], [-4.447, 7.811, -14.747], [0.022, 7.254, -12.833], [-1.642, 4.8, -12.826], [-1.477, 9.706, -12.82], [-2.886, 7.195, -12.811], [0.984, 4.296, -12.72], [0.139, 1.392, -12.726], [0.003, 7.117, -10.417], [3.076, 1.788, -10.401], [-1.532, 4.446, -10.396], [-3.08, 7.108, -10.392], [1.525, 4.443, -10.392], [0.007, 1.776, -10.368], [-1.532, 6.222, -9.769], [1.542, 6.223, -9.781], [-0.002, 8.889, -9.764], [3.069, 3.563, -9.766], [-0.009, 3.55, -9.751], [-3.067, 8.883, -9.753], [-1.536, 6.219, -7.872], [-0.0, 8.886, -7.871], [1.54, 6.222, -7.876], [3.074, 3.557, -7.866], [-0.004, 3.553, -7.859], [-3.072, 8.883, -7.862], [-3.075, 5.332, -7.254], [4.614, 2.669, -7.251], [0.002, 5.332, -7.252], [-1.535, 7.994, -7.248], [3.073, 5.332, -7.247], [1.538, 2.667, -7.247], [-3.076, 5.331, -5.351], [-1.538, 7.994, -5.348], [-1.54, 2.666, -5.347], [0.001, 5.332, -5.349], [0.0, 0.001, -5.35], [1.54, 2.665, -5.347], [0.0, 8.883, -4.725], [1.539, 0.889, -4.724], [1.538, 6.22, -4.724], [-1.538, 6.218, -4.725], [3.078, 3.554, -4.724], [0.0, 3.554, -4.726], [0.0, 8.882, -2.831], [1.538, 0.888, -2.831], [1.538, 6.217, -2.831], [-1.538, 6.217, -2.831], [3.077, 3.553, -2.831], [0.0, 3.553, -2.831], [-1.538, 9.77, -2.204], [0.0, 1.776, -2.204], [0.0, 7.105, -2.204], [-3.077, 7.105, -2.204], [1.538, 4.441, -2.204], [-1.538, 4.441, -2.204], [-1.538, 9.77, -0.317], [0.0, 1.776, -0.317], [0.0, 7.105, -0.317], [-3.077, 7.105, -0.317], [1.538, 4.441, -0.317], [-1.538, 4.441, -0.317], [-3.077, 5.329, 0.307], [-1.538, 7.993, 0.307], [-1.538, 2.664, 0.307], [0.0, 5.329, 0.307], [0.0, 0.0, 0.307], [1.538, 2.664, 0.307], [-3.077, 5.329, 2.2], [-1.538, 7.993, 2.2], [-1.538, 2.664, 2.2], [0.0, 5.329, 2.2], [0.0, 0.0, 2.2], [1.538, 2.664, 2.2], [-1.538, 9.77, 2.831], [0.0, 1.776, 2.831], [0.0, 7.105, 2.831], [-3.077, 7.105, 2.831], [1.538, 4.441, 2.831], [-1.538, 4.441, 2.831], [-1.539, 9.766, 4.722], [0.0, 1.773, 4.722], [-0.0, 7.102, 4.723], [-3.076, 7.103, 4.724], [1.539, 4.438, 4.721], [-1.538, 4.439, 4.723], [0.0, 8.878, 5.345], [1.539, 0.885, 5.347], [1.538, 6.214, 5.344], [-1.538, 6.214, 5.348], [3.077, 3.549, 5.343], [0.001, 3.55, 5.342], [3.076, 3.546, 7.235], [1.538, 6.212, 7.236], [0.002, 8.877, 7.24], [-0.0, 3.548, 7.235], [1.538, 0.883, 7.242], [-1.536, 6.211, 7.244], [-1.534, 7.99, 7.862], [3.075, 5.322, 7.849], [-0.002, -0.005, 7.855], [-3.075, 5.32, 7.855], [1.537, 2.661, 7.852], [0.004, 5.321, 7.856], [-1.524, 7.994, 9.776], [3.068, 5.316, 9.752], [1.537, 7.978, 9.764], [4.609, 2.656, 9.764], [1.535, 2.664, 9.758], [0.008, 5.313, 9.766], [-3.076, 8.876, 10.317], [-1.535, 6.208, 10.316], [0.018, 8.881, 10.36], [-0.009, 3.538, 10.353], [3.073, 3.54, 10.356], [1.536, 6.206, 10.368], [1.549, 1.031, 12.252], [-1.381, 6.151, 12.251], [-0.382, 3.278, 12.283], [0.34, 9.033, 12.313], [2.912, 3.605, 12.353], [1.545, 6.078, 12.379], [-0.103, 7.298, 14.122], [-1.329, 9.553, 14.136], [1.149, 2.677, 14.28], [-0.049, 4.868, 14.287], [-3.772, 8.047, 14.406], [-2.506, 5.691, 14.409], [2.932, 5.127, 14.816], [-1.714, 7.779, 16.069], [0.678, 3.83, 16.599], [0.625, 1.235, 16.708], [-1.582, 5.103, 16.742], [0.682, 6.504, 16.547], [2.989, 2.498, 16.575], [0.699, 9.161, 16.909], [2.862, 5.121, 17.577], [0.055, 5.134, 18.816], [1.518, 2.652, 18.796], [-1.618, 7.825, 18.916], [1.56, 7.513, 18.829], [4.346, 2.701, 18.808], [3.013, 5.145, 20.001], [0.743, 9.12, 20.764], [0.736, 6.421, 21.056], [3.04, 2.479, 21.02], [0.704, 1.173, 20.914], [-1.582, 5.09, 20.972], [0.704, 3.777, 21.017], [-1.775, 7.942, 21.803]]}}], "notes_on_the_results": {"notes": ["at hole barriers under 0.48 eV the Fermi level is inside r²SCAN's own valence band, whose holes may hold the barrier up", "the search could add or remove atoms at the chemical potentials given, as if from a reservoir, and the interface energy includes what that gained; had the two crystals been their only source, with pure elements left over, the same cells would give 1.93 J/m², or less if those elements reacted in turn"]}, "run_times": ["structure search with the learned potential PET-MAD, 2 runs (154 to 204 atoms): 805 to 1,020 s each on 16 vCPUs (AMD EPYC).", "r²SCAN relaxation in our DFT code, 2 runs (154 to 204 atoms): 156 to 374 s each on 16 vCPUs (Intel Xeon).", "r²SCAN single point in our DFT code (204 atoms): 929 s on 16 vCPUs (Intel Xeon).", "r²SCAN single point in our DFT code (154 atoms): 186 s on 16 vCPUs (Intel Xeon)."]}